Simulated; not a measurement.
{"formula": "AgCrS2", "space_group": "R-3m", "property": "refractive index and optical absorption", "method": {"name": "r²SCAN by independent particles, moved to HSE06's gap, without excitons, local fields, phonons or spin–orbit coupling", "program": "our DFT code", "known_error": "We have no test on magnets, and in our tests on 54 other crystals with direct gaps over 1.2 eV, it missed the refractive index measured below the gap by 3% on average."}, "notes": ["In a magnet one shift for all transitions is crude, and those within an ion's own shell, which colour many such crystals, are missing.", "HSE06 can open a false gap in a magnetic chalcogenide, pnictide or intermetallic compound of V, Cr, Fe, Co or Ni that is really a metal, or make a real gap far too wide: in one of our tests three times the measured one.", "The onsets share the error of HSE06's gap. In our tests on 44 magnetic insulators of 3d metals, HSE06 missed the measured gap, mostly an edge of absorption, by 0.7 eV on average, and was usually too wide.", "The remaining notes are on the crystal's structure and ground state.", "r²SCAN can choose the wrong magnetic order, or give one to a crystal that really has none."], "caution": "The crystal's structure or ground state is in some doubt; see the notes after the results.", "structure": {"cell": {"a": 3.528, "c": 21.802}, "sites": [["Ag", "3a", 0, 0, 0], ["Cr", "3b", 0, 0, 0.5], ["S", "6c", 0, 0, 0.1083]], "relaxed_in": "r²SCAN", "starting_structure": "a calculated one from the Alexandria database"}, "values": {"refractive_index_at_long_wavelengths": 2.8, "electronic_permittivity": 7.85, "refractive_index_at_589_nm": 3.15, "refractive_index_at_589_nm_by_polarisation": {"across c": 3.14, "along c": 3.18}, "birefringence_at_long_wavelengths": 0.082, "birefringence_at_589_nm": 0.045, "abbe_number": null, "onset_of_direct_absorption_at_1_per_μm_eV": 2.52, "onset_above_band_gap_eV": 0.56, "onset_of_direct_absorption_at_10_per_μm_eV": 2.76, "direct_absorption_at_589_nm_per_μm": 0, "efficiency_of_an_ideal_solar_cell_0.5_μm_thick_by_direct_absorption_percent": 8.9}, "ground_state": {"method": "r²SCAN", "program": "our DFT code", "energy_above_hull_meV_per_atom": 0, "magnetic_order": "antiferromagnetic"}, "repeats": [{"of": "an absorption spectrum", "report": ["Where the record gives no value, any figure that this repeat has for it isn't a value either.", "Optical spectrum by independent particles, in VASP with r²SCAN, on the structure that r²SCAN relaxed in our DFT code, without excitons, local fields, phonons or spin–orbit coupling. It takes from our DFT code what the highest bands add to ε₁. VASP's own direct gap at our DFT code's k-point is 1.79 eV, against 1.77 in our DFT code. VASP's spectrum is moved to the first run's gaps in HSE06, which weren't repeated here.", "It gives: Kane energy of the transition across the least direct gap, 0.45 eV; photon energy at which absorption reaches 1 per μm, 2.55 eV; height of the onset of absorption above the band gap, 0.59 eV; absorption coefficient at 589 nm, 0.00 per μm; spread of the onset of absorption between polarisations, 0.11 eV; refractive index at 589 nm, 3.14; birefringence at 589 nm, 0.049; electronic permittivity by independent particles, 7.84; long-wave birefringence by independent particles, 0.082; limiting solar efficiency of a film 500 nm thick, 8.5%."]}], "notes_on_the_results": {"notes": ["Every transition is moved up by 0.75 eV, which makes the least direct gap 2.52 eV, as in HSE06. The band gap in HSE06 is 1.97 eV, and without phonons nothing is absorbed between the two.", "The transition across r²SCAN's least direct gap is weak: its Kane energy 2|p|²/m is 0.45 eV, as a mean over polarisations (0.67 across c and 0.00 along c). The first transition at that point whose mean Kane energy is 1 eV or more lies 1.23 eV higher.", "Some polarisation reaches 1 per μm at 2.52 eV, and at 2.66 eV all of them do, a spread of 0.13 eV. By axis, it is first reached at 2.52 eV across c and 2.66 eV along c.", "Up to 10 eV, the mean ε₂, smoothed, has peaks of 12 at 3.7 eV, 11 at 5.0 eV and 3.6 at 9.2 eV.", "The mean index rises by 0.5910 from 656 to 486 nm, for an Abbe number of 3.6, which doesn't count, since the crystal absorbs at or near those wavelengths.", "Sunlight (AM1.5G) offers 15.4 mA/cm² above the band gap of 1.97 eV, of which a film 500 nm thick on a mirror, with no reflection at its front, absorbs 5.9 by direct transitions. With only the radiative loss of a perfect absorber with that gap, a film's efficiency would be 8.9%. With so indirect a gap a real film also absorbs with a phonon's help, as silicon does, and could be far more efficient.", "The remaining notes are on the crystal's structure and ground state.", "Without a U, the gap in r²SCAN of a compound with moments on an open d shell can be several times too narrow."]}, "run_times": {"this_property": ["Our DFT code, HSE06 single point with band energies (8 atoms, 49 k-points, bands at 5 k-points, spin-polarised): 27 s on 16 vCPUs (AMD EPYC).", "Our DFT code, r²SCAN single point with independent-particle optics, 2 runs (8 atoms, 800 k-points, spin-polarised): 31 s (1 k-point for the optics, 24 empty bands) and 2.0 min (41 empty bands) on 16 vCPUs (AMD EPYC).", "Together these used 48 vCPU-minutes."]}}